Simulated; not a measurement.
{"formula": "Zr6Rh5Pd", "space_group": "Immm", "property": "relaxed structure and formation energy", "method": {"name": "r²SCAN", "program": "dft", "known_error": "On alloys and other crystals with few anions or none in our tests, it missed measured formation enthalpies by 0.05 eV per atom and volumes by 1.5% on average. Its competing phases and elements may have used any of our builds. Put on one zero, their energies agreed within 0.13 meV per atom in nine of ten, but about one magnetic run in fifty ended in another state."}, "notes": ["A learned potential took the relaxation's first steps, and DFT finished it. No distortion of lower symmetry was looked for, except any that an order of spins or orbitals brings, so the crystal may be unstable against one.", "The hull is built from a list of measured and predicted phases of these elements, in the same method. Most of those were relaxed by a learned potential and then loosely by DFT, which in a few left the potential's cell as it was.", "In our tests the cohesive energies of 22 transition metals missed by 0.4 eV per atom on average, and a compound carries its elements' errors in proportion.", "The states at the Fermi level are averaged over about 0.1 eV.", "A label such as Zr1 counts that element's sites, in the structure's order.", "The formation energy is relative to ω-Zr (lower in r²SCAN than its usual form), fcc Rh and fcc Pd (ferromagnetic in r²SCAN, unlike the real metal; the moments lower that metal by about 10 meV per Pd atom).", "Our list of phases has no other structure of this formula, so none was compared."], "values": {"formation_energy_eV_per_atom": -0.761, "energy_above_hull_meV_per_atom": 79, "cohesive_energy_eV_per_atom": 6.21, "band_gap_eV": 0.0, "states_at_fermi_level_per_eV_per_atom": 0.8, "unenhanced_sommerfeld_coefficient_mJ_per_K2_per_mol_of_atoms": 1.88, "density_g_per_cm3": 9.06, "volume_Å3_per_atom": 17.84, "magnetic_order": "none", "dimensions_of_bonding": 3, "is_polar": false, "nearest_neighbours_Å": {"Zr–Rh": 2.75, "Zr–Pd": 2.85}, "neighbours": {"Zr1": "6 Rh (2 at 2.79, 2 at 2.84 and 2 at 2.96 Å), 2 Pd at 2.85 Å and 6 Zr (4 at 3.29, 1 at 3.31 and 1 at 3.33 Å)", "Zr2": "7 Rh at 2.75 to 2.91 Å, 1 Pd at 2.87 Å and 6 Zr at 3.26 to 3.33 Å", "Rh1": "8 Zr (4 at 2.84 and 4 at 2.87 Å), 4 Rh at 3.22 Å and 2 Pd at 3.32 Å", "Rh2": "8 Zr (2 at 2.79, 4 at 2.85 and 2 at 2.91 Å) and 6 Rh (2 at 3.22, 2 at 3.25 and 2 at 3.32 Å)", "Rh3": "8 Zr (2 at 2.75, 4 at 2.84 and 2 at 2.96 Å), 4 Rh (2 at 3.25 and 2 at 3.32 Å) and 2 Pd at 3.37 Å", "Pd": "8 Zr (4 at 2.85 and 4 at 2.87 Å) and 6 Rh (2 at 3.32 and 4 at 3.37 Å)"}, "lowest_mixture_of_other_formulas": [{"formula": "ZrRh", "space_group": "Pnma", "share_of_atoms": 0.667, "formation_energy_eV_per_atom": -0.871, "structure_is_from": "the Materials Project"}, {"formula": "Zr2RhPd", "space_group": "Pmc2_1", "share_of_atoms": 0.333, "formation_energy_eV_per_atom": -0.777, "structure_is_by_analogy": true}], "energy_above_that_mixture_meV_per_atom": 79}, "structure": {"cell": {"a": 4.619, "b": 6.636, "c": 13.971}, "sites": [["Zr", "4g", 0, 0.2495, 0], ["Zr", "8l", 0, 0.249, 0.3325], ["Rh", "2b", 0, 0.5, 0.5], ["Rh", "4i", 0, 0, 0.1611], ["Rh", "4j", 0.5, 0, 0.3245], ["Pd", "2c", 0.5, 0.5, 0]], "relaxed_in": "r²SCAN", "before_relaxation": {"source": "a calculated one from the Alexandria database", "space_group": "Immm", "cell": {"a": 4.703, "b": 6.557, "c": 14.104}, "sites": [["Zr", "4g", 0, 0.2476, 0], ["Zr", "8l", 0, 0.2511, 0.3314], ["Rh", "2b", 0, 0.5, 0.5], ["Rh", "4i", 0, 0, 0.1649], ["Rh", "4j", 0.5, 0, 0.3337], ["Pd", "2c", 0.5, 0.5, 0]]}}, "notes_on_the_results": {"notes": ["No lower state came from starting with parallel or opposed spins."]}, "run_times": {"relaxation_and_ground_state": ["The learned potential PET-MAD, first guess at the structure, which DFT may not use (12 atoms): 9 s on 4 vCPUs (AMD EPYC).", "r²SCAN single point, 18 runs (12 atoms): from 7 s (144 k-points, light settings) to 88 s (144 k-points, spin-polarised, light settings) on 4 vCPUs, summing to 8.0 min.", "r²SCAN single point, 2 runs: 17 s (12 atoms, 432 k-points) and 25 s (24 atoms, 72 k-points, spin-polarised, light settings) on 16 vCPUs (Intel Xeon).", "r²SCAN relaxation, 2 runs (12 atoms): 16 s (200 k-points, 7 steps) and 25 s (432 k-points, 6 steps) on 16 vCPUs (Intel Xeon).", "r²SCAN single point with band energies (12 atoms, 192 k-points, bands at 175 k-points): 16 s on 16 vCPUs (Intel Xeon).", "Together these used 59 vCPU-minutes."]}}